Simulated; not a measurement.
{"formula": "Pb2As3O6Br", "space_group": "P2_1/m", "property": "spin–orbit splittings at the band edges", "method": {"name": "r²SCAN with spin–orbit coupling", "program": "dft", "known_error": "In our tests on 11 semiconductors with no atom heavier than tellurium, r²SCAN's split-off energies were typically 5% under the measured ones (in Carrier and Wei, arXiv:cond-mat/0403409), while its gaps are usually too narrow, and its spin splittings have had only one test against measurement (Sakano et al., arXiv:1205.3005)."}, "notes": ["The bands, and so the gap, were made self-consistent with spin–orbit coupling, with no atom moved.", "The crystal has an inversion, which with time reversal keeps every level twofold, so no band's spins are split.", "Coordinates of k are in the reciprocal axes of the conventional cell.", "The remaining notes are on the crystal's structure and ground state.", "The gap in r²SCAN is typically 20 to 30% too narrow, by our tests.", "With spin–orbit coupling a gap in r²SCAN is usually too narrow, so it needn't be nearer the real one than the gap without."], "structure": {"cell": {"a": 8.344, "b": 5.378, "c": 10.776, "beta": 107.48}, "sites": [["Pb", "2e", 0.0315, 0.25, 0.221], ["Pb", "2e", 0.157, 0.25, 0.6076], ["As", "2e", 0.6002, 0.25, 0.1845], ["As", "2e", 0.6037, 0.25, 0.8352], ["As", "2e", 0.7346, 0.25, 0.5831], ["O", "2e", 0.7655, 0.25, 0.7597], ["O", "2e", 0.7998, 0.25, 0.2977], ["O", "4f", 0.1185, 0.509, 0.4087], ["O", "4f", 0.4809, 0.0032, 0.7368], ["Br", "2e", 0.1919, 0.25, 0.9236]], "relaxed_in": "r²SCAN", "starting_structure": "a calculated one from the Materials Project"}, "values": {"r²SCAN_gap_without_the_coupling_eV": 3.7, "r²SCAN_gap_with_the_coupling_eV": 3.41, "valence_top_at": "near k = (0.42, 0, 0.17)", "conduction_bottom_at": "near k = (0.38, 0, −0.54)", "valence_spin_splitting_meV": 0, "valence_spin_splitting_coefficient_α_eV_Å": 0, "conduction_spin_splitting_meV": 0, "conduction_spin_splitting_coefficient_α_eV_Å": 0}, "ground_state": {"method": "r²SCAN", "program": "dft", "energy_above_hull_meV_per_atom": 0, "magnetic_order": "none"}, "notes_on_the_results": {"notes": ["Without the coupling, neither edge is a threefold level that lies clear of the other bands, so no split-off energy is given."]}, "run_times": {"this_property": ["r²SCAN+SOC single point with band energies (24 atoms, 24 k-points, with a search for the band edges over many further k-points): 32 s on 16 vCPUs (AMD EPYC)."]}}